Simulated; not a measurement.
{"formula": "MgHg4S5", "space_group": "I-4m2", "property": "lattice thermal conductivity", "of": {"temperature_K": 300}, "method": {"name": "the phonons' Boltzmann equation with three-phonon, four-phonon and isotope scattering, and wave-like tunnelling between branches, on forces from r²SCAN+rVV10", "program": "The DFT code, phono3py 4.13 and FourPhonon 1.3, with our own scripts for the force constants", "known_error": "In our tests near 300 K, some in PBEsol, crystals that were too anharmonic for this method or had imaginary modes came out at 0.3 to 4 times the measured value."}, "notes": ["Mg and Hg are ordered here on sites with like surroundings, over which a real sample may mix them at random. The conductivity is the ordered model's. Scattering by disorder is left out, so the disordered alloy's may be several times lower, above all where it mixes unlike masses.", "An element's sites are numbered in the order in which the structure lists them.", "Wavevectors q are in the reciprocal axes of the conventional cell.", "The values leave out spin–orbit coupling."], "caution": "Some of these results are doubtful; see the notes after them.", "values": {"conductivity_W_per_m_K": null}, "structure": {"cell": {"a": 4.144, "c": 29.047}, "sites": [["Mg", "2a", 0, 0, 0], ["Hg", "4e", 0, 0, 0.1988], ["Hg", "4e", 0, 0, 0.4037], ["S", "2c", 0, 0.5, 0.25], ["S", "4f", 0, 0.5, 0.0448], ["S", "4f", 0, 0.5, 0.6476]], "relaxed_in": "r²SCAN+rVV10", "starting_structure": "a calculated one, made by putting other elements into a structure from the Materials Project or the Crystallography Open Database and relaxing it with the learned potential PET-OMat"}, "ground_state": {"method": "r²SCAN+rVV10", "program": "dft", "energy_above_hull_meV_per_atom": 50, "magnetic_order": "none"}, "notes_on_the_results": {"notes": ["The conductivity isn't settled, since at 300 K the calculated widths of its phonons are on average 13.6% of their frequencies, and we trust this perturbation theory only up to 8%. Without four-phonon scattering, whose calculated rates are unsure once they are so high, the mean width would be 5.4%. The fitted force constants give no imaginary phonon.", "The solution itself came to 0.70 W/(m K), as a mean over directions. That and the figures below may be far off, and count as no values. In our tests, crystals that were too anharmonic mostly came out at 0.4 to 0.9 times their measured conductivities, but CuI at 4 times. The force constants were fitted to the forces in 128 randomly displaced supercells, with Born charges found by perturbation theory with r²SCAN.", "By direction, the solution came to 0.89 W/(m K) in the plane of a and b, and 0.33 along c.", "The heat capacity is 1.54 MJ/(m³ K). In displacements as large as classical thermal motion's, the cubic forces are 27% of the harmonic ones. The strongest bonds set that figure, which says little of a loosely held atom. Over all the modes, most of which carry little heat, the phonons' widths are on average 13.6% of their frequencies, and would be 5.4% without four-phonon scattering. Four-phonon collisions make 39% of the scattering of those that carry the heat.", "Half of the heat is carried by phonons below 103 cm⁻¹, and nine tenths below 229, in a spectrum that reaches 368 and whose widest gap runs from 291 to 315. Half is carried by free paths of over 4.1 nm, in modes that hold 2.7% of the heat capacity. Half is carried by phonons that are faster than 1.7 km/s, and half by those that live longer than 1.8 ps. These medians follow whichever modes still carry the heat, so more scattering can raise them. Those figures are of the mean over directions. In the worst one, half of the heat is carried by modes that hold 0.09% of the heat capacity, and the carriers' velocities have a median component that way of 1.5 km/s, and their lifetimes a median of 8.6 ps. In the best, those are 2.2%, 1.5 km/s and 1.7 ps.", "By frequency, in steps of 50 cm⁻¹ from zero, the shares of the heat are 30, 19, 31, 8, 4, 2 and 5%, with 1% above 350. By branch, counted from the lowest at each wavevector, the first 6 carry 8, 5, 1, 1, 1 and 2%, and the other 24 together 82%.", "These are the 8 modes with the largest shares of the heat on this mesh of 1,014 wavevectors, each with its number of equivalent wavevectors, its frequency, speed and lifetime, and their joint share: branch 1 at q = (1/13, 0, 1/3), ×8, 9 cm⁻¹, 1.5 km/s, 28 ps, 2.8%; branch 9 at q = (1/13, 1/13, 1/3), ×8, 31 cm⁻¹, 2.6 km/s, 7.9 ps, 2.1%; branch 9 at q = (1/13, 0, 1/3), ×8, 28 cm⁻¹, 3.0 km/s, 5.0 ps, 1.9%; branch 1 at q = (1/13, 0, 0), ×4, 7 cm⁻¹, 1.0 km/s, 53 ps, 1.5%; branch 9 at q = (1/13, 1/13, 0), ×4, 28 cm⁻¹, 2.6 km/s, 10 ps, 1.4%; branch 2 at q = (1/13, 0, 2/3), ×8, 13 cm⁻¹, 1.7 km/s, 16 ps, 1.4%; branch 2 at q = (1/13, 0, 1/3), ×8, 9 cm⁻¹, 1.1 km/s, 21 ps, 1.2%; branch 13 at q = (5/13, 2/13, 2/3), ×16, 106 cm⁻¹, 3.1 km/s, 2.2 ps, 1.2%. The modes nearest Γ also stand for the longer waves that the mesh misses, so their shares, and those of the lowest frequencies, depend on the mesh. The four-phonon rates are sampled at random, so the lifetime and share of a mode that is scattered mostly that way can be far off.", "It would be 123% higher without four-phonon scattering, 1% higher with one isotope of each element, and the same by relaxation times, which treat every collision as resisting the flow. The rise without four-phonon scattering is more than those collisions' share suggests, partly since it rests on modes with little other scattering, which are sampled coarsely. Tunnelling between modes gives 28% of it, or 0.20 W/(m K), which is left out of the shares of the heat above. Our own correction for the longest sound waves, which phono3py's mesh samples poorly, gives 4% of the conductivity. In grains of 100 nm, whose walls scatter every phonon, it is 0.67 W/(m K), or 96% as much. Of the heat in those grains, tunnelling aside, half is carried below 103 cm⁻¹ and nine tenths below 236, and the lowest three branches carry 11%. With the bulk crystal's tunnelling, the conductivity within such a grain is 0.85 W/(m K) along a, 0.85 along b and 0.30 along c. Tunnelling isn't calculated again for the mean values without four-phonon scattering, with one isotope of each element and in grains, but is held at 0.20 W/(m K).", "By the fitted force constants, the lowest optical mode at Γ is 15 cm⁻¹, moving the atoms mostly perpendicular to c, with 94% of its kinetic energy on Hg (76% on Hg1 and 18% on Hg2); and the lowest mode of the waves that double the cell, at the zone-boundary point q = (0, 0, 1), is 15 cm⁻¹, moving the atoms mostly perpendicular to c, with 90% of its kinetic energy on Hg (57% on Hg1 and 33% on Hg2) and 10% on S. Under 40 cm⁻¹ the fit can be off by tens of cm⁻¹, and can hide a weak instability.", "At 300 K its phonons are strongly damped. Heat then also shifts their frequencies, which is left out, and can change the value by a third or more.", "Its harmonic spectrum, by frozen waves, leaves it unsettled whether any mode is imaginary.", "The remaining notes are on the crystal's structure and ground state.", "In r²SCAN+rVV10, a gap as narrow as this crystal's is often half the real one, or less."]}, "run_times": {"this_property": ["Drawing of randomly displaced supercells: 1 s on 4 vCPUs (AMD EPYC).", "r²SCAN+rVV10 single point, 132 runs: from 15 s (30 atoms, 24 k-points) to 1.8 min (40 atoms, 30 k-points) on 16 vCPUs, summing to 70 min.", "r²SCAN DFPT permittivity and Born charges with their ground state (10 atoms, 243 k-points, further k-points of its own for the field's response): 5 s on one H100 GPU.", "phono3py and FourPhonon, phonon Boltzmann transport with three-phonon scattering and randomly sampled four-phonon processes, after a fit of force constants to given forces (10 atoms, 1,014 three-phonon q-points): 5.2 min on 16 vCPUs (AMD EPYC).", "Together these used 20 vCPU-hours and 5 s of an H100."]}}